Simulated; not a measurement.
{"subject": "Segregation of C as an interstitial to the coincidence interface of C54 TiSi2(001) with Ti-terminated TiN(111)", "series": ["Guests as interstitials at the coincidence interface of C54 TiSi2(001) with Ti-terminated TiN(111), in which the guest changes", "C as an interstitial at the interfaces of TiSi2 (C54), in which the other material or the faces that meet changes"], "method": "Plane-wave PAW r²SCAN, at a cutoff of 510 eV, with no spin–orbit coupling, zero-point energy or entropy. The periodic cell has 259 sites and one guest for every 1.38 nm² of the interface, 12.6 Å from its images. Its size is fixed, and its second interface, whose atoms are held, is 13.0 Å away across the TiSi2. The learned potential PET-MAD proposed forms at the interface from 66 starts. r²SCAN relaxed 6 of those forms, mostly the likeliest to be lowest. The perfect crystal, in a cell of 96 sites, was searched likewise. Throughout, the perfect crystal included, the guest is an added atom. It may prefer another sort of site, which isn't compared here. A guest beside a vacancy wasn't tried, and a large one may lie lower there. Nor was it tried on the sites of the TiN or inside that, where it may lie lower. Relaxations ran to 0.015 eV/Å, looser than the program's default, on 4 k-points with a Gaussian smearing of 0.25 eV. Each energy is a single point on 19 k-points, at a smearing of 0.15 eV, with a search for lower electronic states, extrapolated to no smearing. In those the program solves a few k-points and interpolates to the rest, which isn't its default, and the search's trials take a coarser mesh. The other cells' meshes are about as dense. The other methods are such single points on r²SCAN's lowest structures, scaled to their own volume of TiSi2: PBEsol (480 eV, lengths × 0.996) and RPBE (480 eV, lengths × 1.0114). Neighbours are an element's atoms up to 1.25 times as far as its nearest. A Bader charge is left out where the program warned that the basins are ill-defined. A segregation energy is a form's energy less that of the guest's lowest form in the perfect crystal, so a negative one means that the interface binds it. Whether the guest would dissolve or precipitate isn't tested.", "known_errors": "In our tests on 6 cases at interfaces, twice the area moved the lowest segregation energy by 0.04 eV on average (8% of the mean size, and at most 0.11 eV), and the change in the work of separation by 0.07 eV on average (8% of the mean size, and at most 0.18 eV). Harder searches on other potentials found a form over 0.05 eV lower, in the bulk or at the interface, in none of 20 random cases, and on the faces in 4 of 20. None of those tests had a compound wire or SiO2. An added guest in a conducting compound has many forms. ", "lab_check": "Too few measurements could be compared to pass or fail our segregation energies at interfaces. Against the only one, a loosely measured enthalpy at Al's interface with Al₂O₃, r²SCAN bound the guest too weakly, by 57% of the measured size.", "clean_interface": {"method": "r²SCAN", "surface_cells_of_wire_and_partner": [7, 19], "angle_between_their_shortest_lattice_vectors_deg": 4.2, "wire_strain_percent": 0, "partner_principal_strains_percent": [-3.1, -3.6], "wire_thickness_A": 13.0, "partner_thickness_A": 9.7, "wire_atoms_in_a_full_layer": 21, "wire_atoms_added_at_the_interface": 0, "wires_outer_layers": [{"atoms": 21, "spacing_from_the_partners_first_layer_A": 2.31}], "pairs_across_the_interface": {"Si-N": {"shortest_A": 3.43}, "Si-Ti": {"shortest_A": 2.47, "within_3.25_A": {"pairs_per_nm2": 26.2, "mean_A": 2.76}}, "Ti-N": {"shortest_A": 3.65}, "Ti-Ti": {"shortest_A": 2.58, "within_3.84_A": {"pairs_per_nm2": 21.8, "mean_A": 3.21}}}, "work_of_separation_J_m2": 3.96, "work_of_parting_one_layer_within_the_wire_J_m2": 2.94, "doubts": ["Some of these results are doubtful; see the notes after them."], "found_by": "learned potentials' searches over translations and the number of the wire's formula units, with the lowest forms relaxed in r²SCAN. The orientation and termination were chosen, and the interface was kept sharp.", "notes_on_the_results": {"doubts": ["It has an electronic state 0.27 eV a cell below the one in which it was relaxed."]}}, "doubts": ["Some of these results are doubtful; see the notes after them."], "in_the_perfect_crystal": [{"form": "interstitial", "r²SCAN": {"nearest_site_of_the_clean_cell_A": 1.63, "guest_to_neighbours_A": {"Si": [1.92, 1.92, 2.01, 2.01], "Ti": [2.51, 2.51, 2.57, 2.58]}, "guest_Voronoi_volume_A3": 8.9, "largest_move_of_the_host_A": 0.31, "guest_Bader_charge_e": -2.71}}, {"form": "interstitial", "r²SCAN": {"nearest_site_of_the_clean_cell_A": 1.44, "guest_to_neighbours_A": {"Si": [1.78, 1.78], "Ti": [1.89, 2.27, 2.27]}, "guest_Voronoi_volume_A3": 9.2, "largest_move_of_the_host_A": 0.36, "guest_Bader_charge_e": -2.47, "above_the_lowest_eV": 0.48}}], "at_the_interface": [{"form": "interstitial, 0.3 Å from the plane", "such_places_per_nm2": 0.73, "r²SCAN": {"nearest_site_of_the_clean_cell_A": 1.49, "guest_to_neighbours_A": {"Si": [1.86, 1.9], "Ti": [2.11, 2.25, 2.32, 2.38, 2.46]}, "guest_Voronoi_volume_A3": 9.3, "largest_move_of_the_host_A": 0.37, "guest_Bader_charge_e": -2.61, "segregation_energy_eV": -2.46}}, {"form": "interstitial, 0.4 Å from the plane", "such_places_per_nm2": 0.73, "r²SCAN": {"nearest_site_of_the_clean_cell_A": 1.57, "guest_to_neighbours_A": {"Si": [1.85, 1.89], "Ti": [2.1, 2.27, 2.35, 2.36, 2.4]}, "guest_Voronoi_volume_A3": 9.2, "largest_move_of_the_host_A": 0.29, "guest_Bader_charge_e": -2.59, "segregation_energy_eV": -2.26}}, {"form": "interstitial, 0.2 Å from the plane", "such_places_per_nm2": 0.73, "r²SCAN": {"nearest_site_of_the_clean_cell_A": 1.74, "guest_to_neighbours_A": {"Si": [1.91, 1.98], "Ti": [2.06, 2.11, 2.2, 2.25]}, "guest_Voronoi_volume_A3": 9.3, "largest_move_of_the_host_A": 0.33, "guest_Bader_charge_e": -2.47, "segregation_energy_eV": -2.21}}, {"form": "interstitial, 0.3 Å from the plane", "such_places_per_nm2": 0.73, "r²SCAN": {"nearest_site_of_the_clean_cell_A": 1.34, "guest_to_neighbours_A": {"Si": [1.88, 1.9], "Ti": [2.14, 2.23, 2.24, 2.34, 2.63]}, "guest_Voronoi_volume_A3": 9.4, "largest_move_of_the_host_A": 0.68, "segregation_energy_eV": -2.1}}, {"form": "interstitial, 0.3 Å from the plane", "such_places_per_nm2": 0.73, "r²SCAN": {"nearest_site_of_the_clean_cell_A": 1.25, "guest_to_neighbours_A": {"Si": [1.84, 1.94], "Ti": [2.05, 2.27, 2.3, 2.32]}, "guest_Voronoi_volume_A3": 9.3, "largest_move_of_the_host_A": 0.6, "guest_Bader_charge_e": -2.57, "segregation_energy_eV": -1.97}}, {"form": "interstitial, 0.3 Å from the plane", "such_places_per_nm2": 0.73, "r²SCAN": {"nearest_site_of_the_clean_cell_A": 1.34, "guest_to_neighbours_A": {"Si": [1.86, 1.88], "Ti": [2.16, 2.21, 2.28, 2.35, 2.52]}, "guest_Voronoi_volume_A3": 9.3, "largest_move_of_the_host_A": 0.72, "guest_Bader_charge_e": -2.56, "segregation_energy_eV": -1.84}}], "lowest_form": {"segregation_energy_eV": {"r²SCAN": -2.46, "PBEsol": -2.4, "RPBE": -2.32}, "agreement": "The methods agree on the sign. In r²SCAN, PBEsol and RPBE the interface binds the guest. They span 0.14 eV, or 6% of the largest."}, "cohesion": {"method": "The cell is parted between its two materials by 13 Å of vacuum, with a dipole correction, and relaxed. The change in the work of separation is the guest's energy on the faces less that in its lowest form at the interface (Rice and Wang's measure), so a positive one strengthens it and a negative one embrittles it. This is ideal brittle parting, with no plasticity, and it matters only as far as the guest gathers there. r²SCAN relaxed 6 of the potential's forms on the faces. The two materials stay joined at the cell's second interface.", "lab_check": "This sort missed its lab check, of the sign of a guest's effect on adhesion. With the guest in the lowest form that counted on either face, r²SCAN (in some cases r²SCAN+rVV10) had the right sign in 12 of 13 cases where it lowers a measured adhesion, and in 6 of 11 where it raises one (3 of 11 before we found values on oxides' faces unsound, and stopped counting them). With the guest kept on the wire's face those were 9 of 13 and 9 of 11. Most of the measurements are loose, and a bare face can be far more reactive than a real one.", "doubts": ["Some of these results are doubtful; see the notes after them."], "with_the_guest_on_the_face_of_the_wire": {"form": "added, 0.3 Å beyond the outermost plane of the face of TiSi2", "r²SCAN": {"guest_to_neighbours_A": {"Si": [1.78, 1.78], "Ti": [2.26, 2.29, 2.41]}, "largest_move_of_the_host_A": 0.34, "guest_Bader_charge_e": -2.66, "change_in_work_function_eV": 0.06, "segregation_energy_eV": -2.44}, "change_in_work_of_separation_eV_per_guest": {"r²SCAN": 0.02, "PBEsol": 0.15, "RPBE": -0.02}, "at_this_coverage": {"r²SCAN": {"J_m2": 0.0, "percent_of_the_clean_work": 0.1}}, "agreement": "In PBEsol it raises the work of separation of the interface. In r²SCAN and RPBE the value is within 0.05 eV of zero. They span 0.17 eV, or 113% of the largest."}, "with_the_guest_on_the_face_of_the_other_material": {"form": "added, 1.2 Å beyond the outermost plane of the face of TiN", "r²SCAN": {"guest_to_neighbours_A": {"Ti": [1.98, 1.98, 1.98]}, "largest_move_of_the_host_A": 0.1, "guest_Bader_charge_e": -1.57, "change_in_work_function_eV": 0.12, "segregation_energy_eV": -1.94}, "change_in_work_of_separation_eV_per_guest": {"r²SCAN": 0.52, "PBEsol": 0.62, "RPBE": 0.3}, "at_this_coverage": {"r²SCAN": {"J_m2": 0.06, "percent_of_the_clean_work": 1.5}}, "agreement": "The methods agree on the sign. In r²SCAN, PBEsol and RPBE it raises the work of this parting, which isn't the easiest. They span 0.32 eV, or 52% of the largest."}, "notes_on_the_results": {"doubts": ["In r²SCAN, PBEsol and RPBE, on the faces, the cell without the guest is magnetic, and the guest can change its moments.", "The clean TiSi2 parts more easily within itself, so this isn't where the joint would break, and its own atoms may also gain by staying on the other face."]}}, "structure": {"about": "The lowest form at the interface, relaxed in r²SCAN, in Å, from the guest outwards. The interface is normal to z.", "cell": [[11.873, 4.132, 0.0], [2.315, 12.397, 0.0], [-0.488, -0.307, 22.745]], "atoms": "C 0.00 0.00 0.00; Si -0.12 -1.63 -0.87; Si 0.03 1.52 -1.14; Ti 0.20 1.52 1.45; Ti -1.43 -0.89 1.49; Ti 1.41 -1.08 1.49; Ti 2.19 0.03 -0.92; Ti -2.28 0.10 -0.92; N -1.33 0.80 2.66; N 1.56 0.58 2.67; N -0.06 -1.79 2.72; Si -1.22 -0.65 -3.06; Si 1.10 0.69 -3.11; Si 2.29 -2.59 -0.75; Si 2.29 2.69 -0.72; Ti -2.78 1.73 1.51; Ti 3.07 1.33 1.52; Si -2.48 -2.58 -0.88; Si -2.33 2.87 -0.74; Ti 1.11 -2.04 -3.03; Ti -0.16 -3.45 1.61; Ti 0.05 -0.14 3.92; Ti -1.31 2.13 -3.06; N 0.28 3.20 2.67; Ti 0.00 4.15 -0.93; N -2.95 -1.61 2.64; Ti -0.15 -4.25 -0.87; N 2.83 -2.04 2.65; Ti -1.12 4.12 1.50; Ti 1.81 3.94 1.46; Ti -4.32 -0.56 1.45; Si 3.47 -0.61 -3.06; Ti 4.28 -1.29 1.37; Ti -3.05 -3.32 1.46; Si -1.35 -3.44 -2.98; Si -3.67 0.68 -2.96; Ti -1.22 2.46 3.90; Si 1.15 3.50 -3.05; Si -4.56 1.32 -0.69; Ti 1.67 2.25 3.89; Ti -2.83 0.06 3.90; Ti 2.69 -3.75 1.46; Si 4.59 1.47 -0.71; Ti 2.96 -0.37 3.87; Ti -1.57 -2.54 3.92; Si 4.60 -1.39 -1.08; Ti 1.33 -2.74 3.92; Ti 3.47 2.12 -2.98; N -2.59 3.39 2.70; N 3.15 2.98 2.71; N -4.24 1.04 2.71; Si -4.87 -1.51 -0.82; Ti -3.68 -2.03 -3.05; N 4.46 0.36 2.64; N -1.67 -4.22 2.68; N 1.22 -4.42 2.71; Si 1.10 -0.66 -5.17; Si -1.33 0.72 -5.15; N 0.16 1.52 5.17; N -1.45 -0.88 5.19; N 1.44 -1.09 5.18; Ti -1.29 -2.05 -5.13; Si 3.43 -3.39 -3.01; Ti 1.08 2.13 -5.18; Si 1.17 -4.77 -2.94; Si -3.63 3.49 -2.94; Si -1.35 4.88 -2.96; Si 2.28 5.49 -0.71; Si -2.76 -5.33 -0.68; Ti -3.93 4.36 1.53; N -2.71 1.73 5.18; N 3.05 1.29 5.16; Ti 4.67 3.68 1.65; Ti 4.58 -4.08 -0.91; Ti 0.40 4.85 3.89; Si 3.43 0.75 -5.16; N -0.17 -3.48 5.19; Si 1.05 -3.45 -5.11; Ti -4.09 2.69 3.91; Si -3.64 -0.62 -5.14; Ti -1.69 -5.91 1.51; Ti -4.44 -2.31 3.90; Ti 4.57 2.02 3.92; Si -1.26 3.54 -5.16; Ti 4.71 4.28 -0.86; Ti 4.21 -2.96 3.88; Ti -0.29 -5.14 3.92; N 1.94 5.57 2.72; N -5.78 -1.37 2.69; Ti 3.46 -2.03 -5.15; Ti -4.99 -4.14 -0.95; N -4.55 -3.98 2.67; Ti -3.67 2.11 -5.09; Si 3.42 4.85 -2.94; Ti 1.55 0.56 6.43; Ti -1.33 0.78 6.48; Si -3.65 -4.75 -2.99; N -1.09 4.12 5.17; N 1.78 3.90 5.17; Ti -0.07 -1.83 6.49; Ti -5.91 -2.99 1.46; N -4.32 -0.66 5.20; N -3.06 -3.26 5.18; N 4.33 -1.31 5.16; Ti 3.28 4.64 3.93; Ti -1.28 -6.15 -2.89; N 2.72 -3.70 5.19; Ti -3.16 -4.93 3.90; Si -1.22 -4.79 -5.10; Si 1.02 4.87 -5.13; Si 3.50 3.54 -5.14; Ti 0.29 3.18 6.44; Si -3.69 -3.41 -5.15; Ti -0.09 0.07 -7.26; Ti -2.94 -1.60 6.49; Ti 3.41 6.30 1.49; Ti 2.84 -2.04 6.46; Ti -4.60 -5.64 1.47; Si 5.91 3.50 -2.96; Si -6.10 -3.41 -3.05; N 4.78 5.36 2.73; N 0.05 -0.14 7.69; Si 2.27 -1.31 -7.26; Si -0.05 -2.71 -7.24; Ti -2.59 3.40 6.45; Ti 3.17 2.97 6.44; Ti -4.21 1.01 6.46; Si -2.50 -1.33 -7.24; Si -2.45 1.49 -7.25; Si 2.32 1.48 -7.30; Ti 4.45 0.35 6.43; N -3.27 -6.60 2.66; Si -0.17 2.82 -7.31; N -3.97 4.36 5.18; Ti -1.68 -4.20 6.45; N 4.68 3.69 5.19; Ti 1.22 -4.43 6.48; N -1.79 -5.87 5.17; Ti 5.83 2.15 -5.14; N 1.67 2.23 7.64; N -1.22 2.44 7.66; N 2.94 -0.39 7.64; N -2.83 0.04 7.74; N -1.57 -2.54 7.72; N 1.33 -2.76 7.70; Si 4.60 6.99 -0.68; N -5.93 -3.05 5.18; Si -4.96 -6.93 -0.71; Ti 6.18 4.42 3.93; Ti -6.05 -4.72 3.87; Ti 2.30 -4.08 -7.21; Ti 4.66 0.09 -7.27; Ti -2.45 -4.10 -7.25; Ti 2.25 4.20 -7.29; Ti 1.92 5.58 6.43; Ti -4.86 0.06 -7.26; Ti 3.44 6.24 -5.11; Ti -2.51 4.20 -7.28; Ti -3.64 -6.16 -5.14; Ti -5.83 -1.38 6.46; Ti 6.21 6.13 1.50; Ti -4.55 -4.00 6.46; N 3.42 6.31 5.19; N -4.68 -5.65 5.17; Ti 1.44 -1.07 8.83; Ti 5.85 6.24 -2.87; Ti 0.19 1.56 8.89; Si 4.70 -2.67 -7.24; N 0.42 4.85 7.63; Si 4.60 2.83 -7.30; N -4.08 2.69 7.67; Si -0.12 -5.49 -7.26; Si -4.81 -2.68 -7.25; Si 5.78 4.87 -5.09; Ti -6.00 -6.18 -3.05; Ti -1.40 -0.88 8.99; N 4.55 2.03 7.67; N -4.44 -2.34 7.68; Si -0.09 5.57 -7.30; N -6.17 -6.35 2.62; Si -6.01 -4.76 -5.15; N -0.27 -5.16 7.66; N 4.21 -2.97 7.73; Ti 3.04 1.27 8.73; Ti -2.75 1.72 8.83; Si -0.09 -1.34 -9.33; Ti 4.90 7.04 3.92; Si -0.05 1.42 -9.40; N 3.26 4.64 7.64; Ti -0.17 -3.51 8.85; Ti -4.79 -7.32 3.90; Ti -2.50 0.09 -9.34; N -3.20 -4.95 7.68; Ti 4.80 5.37 6.48; Ti 2.29 0.07 -9.44; Ti -3.30 -6.60 6.43; Ti -1.01 4.08 8.84; Ti 1.78 3.90 8.87; Ti -4.39 -0.68 8.88; Si 2.27 -2.68 -9.32; Ti 4.34 -1.26 8.89; Ti -3.08 -3.32 8.89; Si -2.42 -2.68 -9.34; Ti 2.68 -3.71 8.99; Si 2.22 2.81 -9.46; Si -2.55 2.82 -9.44; N 6.29 6.10 5.20; Ti -0.09 -4.07 -9.43; Si 4.67 5.57 -7.27; Si -4.86 -5.46 -7.25; Ti -0.16 4.21 -9.52; N 6.41 7.77 2.69; Si 4.61 -1.33 -9.36; Ti -3.92 4.36 8.87; Ti 4.58 3.72 8.85; Si 4.71 1.47 -9.44; Ti -1.78 -5.86 8.72; Si -4.86 -1.34 -9.40; Si -4.83 1.45 -9.42; N 6.15 4.41 7.70; N -6.04 -4.70 7.71; Si 5.85 7.61 -5.08; Si -6.05 -7.57 -5.14; Ti -6.17 -6.38 6.47; Si 0.65 0.36 11.06; Ti -5.95 -2.98 8.91; Si -2.53 -5.45 -9.44; Ti 4.68 -4.09 -9.32; Si 2.28 5.60 -9.45; Ti -4.85 -4.06 -9.36; Si -1.22 -0.52 -11.30; Ti 4.66 4.20 -9.51; Ti 3.39 6.25 8.90; Si 2.94 -0.87 11.05; Si 0.60 3.17 11.03; Ti 0.61 -2.28 11.29; Ti -1.68 1.84 11.26; N 4.92 7.03 7.72; Ti -4.66 -5.75 8.92; N -4.75 -7.36 7.66; Ti 3.03 1.97 11.22; Si -1.71 -3.77 11.05; Si -4.03 0.59 11.08; Ti 6.41 7.77 6.49; Si 0.63 -4.91 11.06; Si 6.96 6.90 -7.22; Si -2.09 4.68 11.05; Ti -3.99 -2.21 11.30; Si 3.43 -3.41 -11.29; Si -4.37 3.17 11.09; Si 2.91 4.66 11.07; Si 5.30 0.31 11.20; Ti 6.33 6.09 8.87; Si 4.55 6.97 -9.35; Si -4.82 -6.78 -9.41; Ti 0.50 5.86 11.22; Si 5.64 3.08 11.04; Si -4.12 -4.85 11.19; Ti 5.21 5.96 11.30; Ti -6.61 -6.47 11.28"}, "notes_on_the_results": {"doubts": ["In r²SCAN, at the interface, the final single point has forces of up to 0.47 eV/Å, so the form may lie somewhat lower.", "In r²SCAN, PBEsol and RPBE, at the interface, the cell without the guest is magnetic, which may be an artefact."]}, "run_times": ["relaxations with the learned potential PET-MAD, which propose the guest's sites, 3 runs (96 to 259 atoms): 152 to 865 s each on 16 vCPUs (AMD EPYC).", "r²SCAN relaxation, 6 runs (96 to 97 atoms): 71 to 194 s each on 8 vCPUs (AMD EPYC, Intel Xeon).", "r²SCAN single point, with a search for lower electronic states, in the DFT code, 3 runs (96 to 97 atoms): 318 to 721 s each on 8 vCPUs (AMD EPYC).", "PBEsol stresses of the perfect crystal, for its lattice, in the DFT code (6 atoms): 76 s on 16 vCPUs (AMD EPYC).", "PBEsol single point, with a search for lower electronic states, in the DFT code, 2 runs (96 to 97 atoms): 182 to 259 s each on 8 vCPUs (AMD EPYC).", "RPBE stresses of the perfect crystal, for its lattice, in the DFT code (6 atoms): 59 s on 16 vCPUs (AMD EPYC).", "RPBE single point, with a search for lower electronic states, in the DFT code, 2 runs (96 to 97 atoms): 148 to 255 s each on 8 vCPUs (AMD EPYC).", "r²SCAN relaxation, 10 runs (259 to 260 atoms): 18 to 138 s each on one H200.", "r²SCAN relaxation, 10 runs (259 to 260 atoms): 557 to 869 s each on 16 vCPUs (AMD EPYC, Intel Xeon).", "r²SCAN single point, with a search for lower electronic states, in the DFT code, 11 runs (259 to 260 atoms): 98 to 141 s each on one H200.", "PBEsol single point, with a search for lower electronic states, in the DFT code, 6 runs (259 to 260 atoms): 97 to 216 s each on one H200.", "RPBE single point, with a search for lower electronic states, in the DFT code, 6 runs (259 to 260 atoms): 62 to 192 s each on one H200."]}